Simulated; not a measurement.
{"formula": "PbYb2S4", "space_group": "Pnma", "property": "surface energy and work function", "of": {"face": "(1 0 2)", "termination": "Pb2S, with S at 0.13 Å beneath it as cut"}, "method": {"name": "r²SCAN+rVV10 on a slab", "program": "dft", "known_error": "In our r²SCAN tests on four faces of Fe and Ni, work functions were 0.25 to 1.0 eV too low, and Fe's mean surface energy matched measurement; other magnets' are untested."}, "notes": ["The slab was started in the crystal's magnetic order, and no other was tried at the face.", "Its f electrons can settle in other orbitals than the crystal's, which isn't checked directly. In our tests that moved a metal's surface energy by about 0.1 J/m², and made an oxide's far too high.", "The surface stress is rough: in our test on one face of a metal, it went from 0.8 to 1.9 N/m with the mesh and the thickness.", "The moments are sizes, for each element's outermost atoms, however deep those lie. Each is within a sphere whose radius is about 0.4 of its atom's shortest bond, so a change in that bond at the face changes the value by that alone.", "The cut breaks 8.8 Pb–S (2.73 to 3.10 Å), 5.3 Yb–S (2.67 to 2.76 Å) and 1.8 S–S (2.28 Å) bonds per nm², for the two new faces together.", "The slab is bare and stoichiometric. A learned potential (PET-OMat) chose its cut and starting positions, from which r²SCAN+rVV10 relaxed it, with its middle held. A reconstruction may have been missed, and no other thickness was tried.", "The values leave out spin–orbit coupling.", "The remaining notes are on the crystal's structure and ground state.", "r²SCAN binds trivalent Yb too weakly, by about 0.6 eV for each Yb atom beyond its usual error, and divalent YbCl₂ by 0.4, in our tests against measurement. It also puts Yb's filled 4f levels too high, which narrows the gap of a compound of divalent Yb or closes it.", "r²SCAN+rVV10 can give a metal moments that are too large, or that the real one lacks, and can choose the wrong order."], "caution": "Some of these results are doubtful; see the notes after them.", "values": {"surface_energy_J_per_m2": null, "work_function_eV": 4.69, "tensile_surface_stress_averaged_over_directions_N_per_m": 1.0, "outer_atoms_move_out_from_slab_middle_A": {"Pb": {"least": -0.61, "greatest": 0.16}, "S": 0.1}, "moment_within_spheres_of_topmost_atoms_μB": {"Yb": 0.65}, "their_moment_within_spheres_in_the_crystal_μB": {"Yb": 0.45}}, "structure": {"cell": {"a": 11.668, "b": 4.196, "c": 13.86}, "sites": [["Pb", "4c", 0.2464, 0.25, 0.1426], ["Yb", "4c", 0.0459, 0.25, 0.8863], ["Yb", "4c", 0.155, 0.25, 0.3847], ["S", "4c", 0.0066, 0.25, 0.5316], ["S", "4c", 0.0306, 0.25, 0.2179], ["S", "4c", 0.2425, 0.25, 0.7906], ["S", "4c", 0.3518, 0.25, 0.5004]], "relaxed_in": "r²SCAN+rVV10", "starting_structure": "a calculated one from the Materials Project", "slab": {"atoms": 56, "thickness_A": 11.9, "surface_cell": {"a": 4.2, "b": 27.14, "gamma": 90.0}}}, "ground_state": {"method": "r²SCAN+rVV10", "program": "dft", "energy_above_hull_meV_per_atom": 93, "magnetic_order": "ferromagnetic", "kind_of_order_is_decided_in_this_method": false}, "notes_on_the_results": {"notes": ["Relaxed in a learned potential, the crystal would itself distort in this face's cell. That may have lowered the surface energy by up to 0.86 J/m², so it isn't given as a value. The slab's free planes may have distorted too, so its other values are less sure.", "Relaxing forms new Pb–S bonds of 2.59 Å in place of severed ones.", "It moves Pb atoms by up to 1.4 Å, so the values are of a face that has rearranged, and may no longer end as it was cut.", "The final run, on a finer mesh than the relaxation's, leaves forces of up to 0.11 eV/Å, so the moves are rough.", "The remaining notes are on the crystal's structure and ground state.", "Another structure of this formula, one from the Materials Project in space group Pnma too but with its atoms arranged differently, lies 46 meV per atom below the crystal.", "The magnetic order is undecided, since the lowest states are too close to rank with confidence.", "With an open 4f shell on Yb, the crystal may really have a gap: in our tests r²SCAN left none in NaYbS₂, to which HSE06 gave 2.2 eV."]}, "run_times": {"this_property": ["The learned potential PET-OMat, first guess at the structure, which DFT may not use (28 atoms): 16 s on 4 vCPUs (AMD EPYC).", "The learned potential PET-OMat, screening and relaxations of candidate slabs, 4 runs: from 2.5 min (at most 96 atoms, 1 face) to 8.5 min (at most 96 atoms, 13 faces) on 16 vCPUs, summing to 21 min.", "r²SCAN+rVV10 relaxation in a fixed cell, 5 runs (spin-polarised, cell with vacuum): from 2.9 min (28 atoms, 36 k-points, 10 steps) to 67 min (84 atoms, 9 k-points, 21 steps) on 16 vCPUs, summing to 2.1 h.", "r²SCAN+rVV10 single point, 6 runs (spin-polarised): from 1.9 min (28 atoms, 65 k-points, cell with vacuum) to 7.5 min (28 atoms, 340 k-points) on 16 vCPUs, summing to 27 min.", "r²SCAN+rVV10 single point, 2 runs (84 atoms, 20 k-points, spin-polarised, cell with vacuum): 13 to 14 min each on 32 vCPUs (Intel Xeon).", "Together these used 60 vCPU-hours.", "These runs were for 5 cuts of its faces together."]}}